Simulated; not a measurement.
{"formula": "NaCaMn2(HPO4)2(PO4)", "space_group": "C2/c", "property": "magnetic ordering temperature, exchange couplings and magnons", "method": {"name": "r²SCAN+U (U = 1.7 eV on Mn) fit to collinear orders' energies, with a classical Monte Carlo", "program": "The DFT code and UppASD 6.0.2", "known_error": "On oxides and fluorides with a U it was mostly too low, and came within a quarter of the measured ordering temperature for 7 of 9 in our first test but only 1 of 11 in a second, where it gave 0.1 to 2 times the measured one, and it was far too high for a ferromagnetic iodide."}, "notes": ["These values belong to the calculated collinear order, which may well not be the real one, and another order would have others.", "The couplings are from the energies of collinear orders, with the relaxed crystal held. 19 runs were made, in cells of up to 84 atoms. The k-meshes have 12 to 24 points.", "The model leaves out anisotropy, which can hold a collinear order against a small gain.", "The Curie–Weiss temperature is much rougher than an ordering temperature, and can have the wrong sign where couplings compete.", "A coupling's neighbours are the number of such pairs that an atom of its first site has, on average.", "With the same couplings, quantum spins S would have mean-field and Curie–Weiss temperatures (S + 1)/S times as large as these classical ones.", "With a U the couplings and magnons may still be too strong. Classical spins order too low, which can hide that in the temperature.", "The remaining notes are on the crystal's structure and ground state.", "In our tests on oxides of divalent Mn or Ni, the gap in r²SCAN with a U was mostly too narrow, by up to 1.8 eV.", "r²SCAN+U can choose the wrong magnetic order, or give one to a crystal that really has none."], "caution": "Some of these results are doubtful; see the notes after them.", "structure": {"cell": {"a": 12.523, "b": 12.452, "c": 6.719, "beta": 115.32}, "sites": [["Na", "4e", 0, 0.052, 0.25], ["Ca", "4e", 0, 0.7131, 0.25], ["Mn", "8f", 0.2184, 0.1631, 0.6408], ["H", "8f", 0.1265, 0.5006, 0.8008], ["P", "4e", 0, 0.3099, 0.25], ["P", "8f", 0.2133, 0.1038, 0.1149], ["O", "8f", 0.0451, 0.2373, 0.4565], ["O", "8f", 0.0984, 0.3821, 0.2411], ["O", "8f", 0.1487, 0.0021, 0.5939], ["O", "8f", 0.1527, 0.4223, 0.8402], ["O", "8f", 0.1601, 0.1691, 0.902], ["O", "8f", 0.2171, 0.1704, 0.3082]], "relaxed_in": "r²SCAN+U (U = 1.7 eV on Mn)", "starting_structure": "a measured one from the Crystallography Open Database"}, "values": {"neel_temperature_K": null, "mean_field_temperature_K": null, "curie_weiss_temperature_K": -32, "model_keeps_the_order": false, "magnon_bandwidth_meV": null, "mean_spins_with_what_they_induce_μB": {"Mn": 5.0}, "chief_couplings": [{"pair": "Mn–Mn", "distance_Å": 3.19, "neighbours": 1, "spins": "opposed", "J_meV": -5.28}, {"pair": "Mn–Mn", "distance_Å": 5.03, "neighbours": 1, "spins": "opposed", "J_meV": -0.04}, {"pair": "Mn–Mn", "distance_Å": 5.27, "neighbours": 2, "spins": "opposed", "J_meV": -0.46}, {"pair": "Mn–Mn", "distance_Å": 5.74, "neighbours": 1, "spins": "opposed", "J_meV": -0.08}, {"pair": "Mn–Mn", "distance_Å": 6.1, "neighbours": 2, "spins": "parallel", "J_meV": -0.13}, {"pair": "Mn–Mn", "distance_Å": 6.24, "neighbours": 1, "spins": "opposed", "J_meV": 0.0}, {"pair": "Mn–Mn", "distance_Å": 6.37, "neighbours": 2, "spins": "parallel", "J_meV": -0.28}, {"pair": "Mn–Mn", "distance_Å": 6.42, "neighbours": 1, "spins": "parallel", "J_meV": 0.01}, {"pair": "Mn–Mn", "distance_Å": 6.56, "neighbours": 1, "spins": "opposed", "J_meV": -0.38}, {"pair": "Mn–Mn", "distance_Å": 6.72, "neighbours": 2, "spins": "parallel", "J_meV": -0.37}]}, "ground_state": {"method": "r²SCAN+U", "program": "dft", "energy_above_hull_meV_per_atom": 0, "magnetic_order": "antiferromagnetic"}, "notes_on_the_results": {"notes": ["They are fitted to E = −Σ J e·e over pairs of unit vectors, so a positive J favours parallel spins. There are 10 couplings, out to 6.7 Å, which take in those of longer bonds. The fit misses the energies by 0.00 meV per spin, where those energies span 7.2 meV per spin. One of the orders lies 0.50 meV per spin below the calculated order.", "All of one atom's couplings add up to: Mn +5.16 meV. In such a sum each counts as positive where it favours this order. In the model, parallel spins lie 6.7 meV per spin above this order, with the structure held.", "Cooled in UppASD, the model ends in a spiral or canted state, 0.53 meV per spin below this order. That gain is 16.9% of the cooled state's energy. In that state the Mn–Mn pairs at 5.27 Å that are opposed in this order have a mean cosine of −0.12, and the Mn–Mn pairs at 6.72 Å that are parallel in this order have a mean cosine of −0.97.", "In a classical Monte Carlo (UppASD) the cooled state orders at 3.3 K, against 24 K in mean field. Since that state isn't the collinear order that was calculated, neither of its temperatures is given as a value. Many other orders have almost the same energy, and the order in which the simulated sample began may only be frozen in, so the Monte Carlo's figure is an upper bound."]}, "run_times": {"this_property": ["r²SCAN+U single point, 19 runs (spin-polarised): from 12 s (42 atoms, 24 k-points) to 33 s (84 atoms, 12 k-points) on 16 vCPUs (AMD EPYC), summing to 7.8 min.", "UppASD, classical Heisenberg Monte Carlo temperature scan with the model's ground state (8 spins and 56 couplings per cell, supercells of some thousands of spins): 40 s on 16 vCPUs (AMD EPYC).", "Together these used 2.2 vCPU-hours."]}}